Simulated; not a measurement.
{"formula": "Y4CuAl", "space_group": "C2/c", "property": "magnetic ground state among collinear orders", "method": {"name": "r²SCAN", "program": "dft", "known_error": "On metals with no moment on V to Ni or in an f shell in our tests, it told rightly whether a magnet has a net moment or is an antiferromagnet in 4 of 7, gave moments to 7 of 18 that have no magnetic order, and made weak magnets' moments several times too large. Its competing phases and elements may have used any of our builds. Put on one zero, their energies agreed within 0.13 meV per atom in nine of ten, but about one magnetic run in fifty ended in another state."}, "notes": ["The moments are spins alone, and a site's is that within a sphere whose radius is about 0.4 of its atom's shortest bond.", "A label such as Y1 counts that element's sites, in the structure's order.", "The polarisation is averaged over about 0.1 eV.", "r²SCAN can give a metal moments that are too large, or that the real one lacks, and can choose the wrong order."], "caution": "Some of these results are doubtful; see the notes after them.", "values": {"magnetic_order": "ferromagnetic", "kind_of_order_is_decided_in_this_method": false, "net_moment_μB_per_formula_unit": 1.41, "magnetisation_T": 0.1, "site_moments_μB": {"Y1": 0.13, "Y2": 0.12, "Cu": 0.04, "Al": -0.04}, "spin_polarisation_at_fermi_level_percent": 23, "list_of_orders": [{"order": "parallel spins", "energy_meV_per_magnetic_atom": 0}, {"order": "parallel spins with another filling of the orbitals", "energy_meV_per_magnetic_atom": 15.7}]}, "structure": {"cell": {"a": 8.932, "b": 13.658, "c": 6.208, "beta": 120.25}, "sites": [["Y", "8f", 0.1221, 0.1843, 0.0877], ["Y", "8f", 0.2126, 0.432, 0.3086], ["Cu", "4e", 0, 0.0019, 0.25], ["Al", "4e", 0, 0.6265, 0.25]], "relaxed_in": "r²SCAN", "starting_structure": "a calculated one from the Alexandria database"}, "ground_state": {"method": "r²SCAN", "program": "dft", "energy_above_hull_meV_per_atom": 101}, "notes_on_the_results": {"notes": ["By their coarse meshes of k-points, the list's energies can be several meV off.", "Started from a learned potential's guess instead, DFT relaxes the crystal into another form, with space group C2/c and 26.94 Å³ per atom, which is 6 meV per atom lower, and which the energy above the hull doesn't count. That form is ferromagnetic, with moments of up to 0.08 μB within atomic spheres.", "The magnetic order is undecided, since a rougher run with opposed spins, which are slight within the atomic spheres, ended near or below parallel spins and wasn't followed up. The values are for the lowest of the other states.", "No state is clearly lower than this one, of those found from 13 collinear starts. The list's distances and energies, per Y, are from rougher runs with fewer k-points, on one structure close to the final one. One rougher run, whose opposed spins are slight within the atomic spheres, ended 1.3 meV per Y above parallel spins, and isn't counted among the other states."]}}